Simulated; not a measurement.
{"material": "amorphous B₅₁Si₄₉ oxide", "nominal_atomic_percent": {"B": 18.58, "O": 63.57, "Si": 17.85}, "how_its_cells_were_made": "The learned potential PET-MAD-S 1.6 cooled 6 melts of about 97 atoms (starting temperature 4300 to 4500 K) at 120 K/ps, with its pressure corrected to DFT's, to 45% of their starting temperature, and then to 300 K in a few ps. VASP, in r²SCAN+rVV10 without spin, then relaxed each glass's atoms and volume at 0 K. Springs kept the hot anions from pairing. So fast a quench leaves more disorder than a real glass has, and the composition may really crystallise or unmix.", "cell": "Number 5 of 6. One cell's values scatter about the glass's.", "atoms_in_the_cell": {"B": 18, "O": 61, "Si": 17}, "structure": {"method": "A learned potential's quench, last relaxed in r²SCAN+rVV10 by our DFT code.", "cubic_cell_side_angstrom": 10.792, "positions_angstrom": {"B": [[5.19, 3.22, 1.79], [2.75, 6.05, 1.16], [1.43, 1.89, 0.71], [8.69, 7.4, 0.3], [6.48, 3.45, 5.36], [9.18, 6.48, 6.86], [5.94, 10.23, 4.26], [8.19, 9.37, 3.63], [0.84, 8.96, 4.35], [6.42, 4.87, 8.89], [2.99, 5.07, 4.98], [10.77, 8.96, 9.07], [5.26, 8.13, 5.15], [9.77, 4.98, 2.68], [0.39, 5.15, 0.66], [2.16, 2.96, 5.7], [4.96, 0.92, 2.6], [6.79, 8.54, 0.97]], "O": [[9.04, 10.05, 6.03], [1.47, 5.59, 1.34], [7.39, 2.75, 4.61], [2.02, 8.67, 3.73], [9.61, 8.42, 0.53], [0.35, 5.21, 10.07], [4.5, 7.83, 4.05], [5.39, 4.59, 2.04], [9.64, 9.56, 8.57], [9.48, 2.68, 7.85], [3.28, 9.42, 10.79], [5.08, 0.68, 7.47], [9.63, 6.3, 2.99], [5.44, 8.56, 0.94], [5.74, 9.39, 5.32], [7.41, 3.98, 8.63], [6.44, 4.82, 5.36], [3.89, 2.87, 8.43], [3.59, 5.49, 0.23], [3.02, 2.0, 6.19], [4.97, 3.09, 0.42], [9.78, 5.67, 7.79], [7.31, 1.38, 8.76], [10.09, 4.74, 1.37], [0.57, 10.26, 4.67], [5.61, 7.22, 6.08], [9.27, 9.7, 2.83], [5.58, 2.81, 6.18], [7.11, 9.75, 7.84], [7.48, 7.36, 0.94], [0.89, 9.76, 9.66], [5.56, 10.42, 9.81], [8.91, 6.5, 10.12], [4.95, 0.19, 3.76], [9.63, 0.33, 0.57], [0.25, 7.63, 8.96], [8.13, 8.13, 4.18], [1.65, 0.54, 0.8], [2.33, 2.71, 0.05], [6.12, 5.25, 10.17], [7.18, 10.29, 3.69], [5.7, 5.42, 7.88], [8.59, 2.07, 2.26], [0.88, 3.15, 6.17], [9.2, 6.09, 5.56], [0.26, 2.39, 1.2], [2.5, 6.12, 4.29], [9.55, 4.0, 3.61], [3.2, 7.05, 1.95], [0.17, 0.79, 6.87], [9.65, 1.49, 4.64], [8.56, 7.65, 7.2], [7.45, 9.74, 0.96], [2.83, 0.67, 9.26], [8.87, 2.65, 10.45], [3.88, 5.22, 6.02], [4.74, 0.35, 1.39], [5.14, 2.27, 2.74], [2.54, 3.82, 4.7], [10.76, 7.97, 4.7], [1.18, 2.56, 8.64]], "Si": [[8.79, 2.58, 3.8], [8.57, 9.26, 7.39], [9.05, 9.79, 1.23], [10.23, 0.26, 5.53], [0.2, 2.32, 7.4], [5.41, 5.65, 6.32], [2.63, 2.27, 9.29], [9.43, 7.13, 4.35], [2.14, 10.45, 10.32], [8.28, 2.65, 8.94], [3.04, 7.43, 3.51], [5.02, 4.76, 0.42], [4.78, 9.92, 0.34], [9.52, 1.91, 0.94], [4.41, 2.1, 7.04], [6.26, 0.18, 8.47], [10.24, 6.25, 9.23]]}}, "density": {"method": "The volume that VASP's r²SCAN+rVV10 gave after the learned potential's quench.", "known_error": "It was 4% from the measured density (root mean square) in 45 oxide glasses and dense films.", "g_per_cm3": 2.18}, "thermal_conductivity": {"method": "Calculated by the harmonic theory of Allen and Feldman, in r²SCAN+rVV10 without spin, by our plane-wave PAW DFT code. That relaxed the cell's atoms again at its volume, to 0.003 eV/Å, and found its force constants by perturbation theory, at 500 eV and Γ. They were interpolated to 4×4×4 wavevectors, with the long-ranged forces of the Born charges. A mode's diffusivity sums its couplings to the others by the heat flux, and we gave that sum's delta function a Gaussian's standard deviation of 1.9 meV, which is four spacings of the lower half of the modes. The modes have Bose–Einstein statistics, and the structure is frozen at every temperature. Anharmonicity, the long free paths of sound waves, any electrons' heat and a film's interfaces are left out.", "known_error": "It usually reads low, and it failed its check on films. For about 55 bulk oxide glasses at room temperature, it gave a median 0.8 of the measured value, and 0.65 to 1.1 for eight in ten. About a quarter of those were measured as diffusivities, which we multiplied by our own heat capacities. For 19 oxide and nitride films the median was 0.8 too, but that range was 0.5 to 1.6, and it predicted the changes between one laboratory's films no better than assuming none. In–Zn and In–Ga–Zn oxides read 0.45 to 0.75, and no oxide of Hf or Zr could be checked. Other temperatures are nearly unchecked, and the cold values can be much lower still, as Si₃N₄'s was at 100 K.", "at_300_k_w_per_m_k": 0.687, "along_x_y_and_z_at_300_k_w_per_m_k": [0.803, 0.598, 0.66], "by_temperature_w_per_m_k": {"100 K": 0.347, "150 K": 0.469, "200 K": 0.56, "250 K": 0.631, "300 K": 0.687, "400 K": 0.771, "500 K": 0.829, "600 K": 0.87}}, "dielectric_response": {"method": "Perturbation theory in r²SCAN+rVV10 by our DFT code, on a shifted 2×2×2 mesh, with the ions' part from the harmonic modes at Γ. One soft mode can dominate that part in a cell.", "known_error": "These weren't themselves checked against measurements. In 356 oxide cells both constants were a median 2% above those of a method in VASP, whose static constant erred by about 25% against measured oxides. That one was 1.6 to 1.8 times too high for five of nine films with much La or Zr, and only 0.4 to 0.6 of the four highest measured constants, those of Nb₂O₅, SrTa₂O₆, LaLuO₃ and a bismuth borate.", "electronic_dielectric_constant": 2.22, "static_dielectric_constant": 3.74, "mean_born_charges_e": {"B": 2.21, "O": -1.56, "Si": 3.28}}, "run_times": ["r²SCAN+rVV10 relaxation, perturbation theory with a field and Allen–Feldman sums in our DFT code (96 atoms): 310 s on 16 vCPUs (AMD EPYC)."]}